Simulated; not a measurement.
{"formula": "La3CoO6", "space_group": "Cmc2_1", "property": "relaxed structure and formation energy", "method": {"name": "r²SCAN+U (U = 2.3 eV on Co)", "program": "dft", "known_error": "On oxides and halides with a U in our tests, it missed measured formation enthalpies by 0.03 eV per atom and volumes by 1% on average. Its competing phases and elements may have used any of our builds. Put on one zero, their energies agreed within 0.13 meV per atom in nine of ten, but about one magnetic run in fifty ended in another state."}, "notes": ["A learned potential took the relaxation's first steps, and DFT finished it. No distortion of lower symmetry was looked for, except any that an order of spins or orbitals brings, so the crystal may be unstable against one.", "The hull is built from a list of measured and predicted phases of these elements, in the same method. Most of those were relaxed by a learned potential and then loosely by DFT, which in a few left the potential's cell as it was.", "The energies of the metals with a U, and of O₂, F₂ and Cl₂, each have a shift that is fitted to measured formation enthalpies.", "A label such as La1 counts that element's sites, in the structure's order.", "The formation energy is relative to double hcp La, Co's fitted energy and O₂'s fitted energy.", "Our list of phases has no other structure of this formula, so none was compared.", "In our tests on oxides, the gap in r²SCAN with a U missed measured ones by 0.5 eV on average, and was about as often too wide as too narrow.", "r²SCAN+U can choose the wrong magnetic order, or give one to a crystal that really has none."], "caution": "Some of these results are doubtful; see the notes after them.", "values": {"formation_energy_eV_per_atom": -3.15, "energy_above_hull_meV_per_atom": 9, "band_gap_eV": 1.98, "gap_is_direct": true, "least_direct_gap_eV": 1.98, "density_g_per_cm3": 6.0, "volume_Å3_per_atom": 15.82, "magnetic_order": "ferromagnetic", "kind_of_order_is_decided_in_this_method": true, "net_moment_μB_per_formula_unit": 4.0, "dimensions_of_bonding": 3, "is_polar": true, "nearest_neighbours_Å": {"Co–O": 1.83, "La–O": 2.34}, "neighbours": {"La1": "7 O (2 at 2.41, 2 at 2.43 and 3 at 2.58 Å)", "La2": "7 O at 2.34 to 2.83 Å", "Co": "4 O (2 at 1.83 and 2 at 1.94 Å) [CoO₄ tetrahedron, angles 95 to 128°]", "O1 and O3": "1 Co at 1.83 to 1.94 Å and 3 La at 2.40 to 2.58 Å", "O2": "1 Co at 1.83 Å and 4 La (2 at 2.70 and 2 at 2.83 Å)", "O4": "4 La at 2.34 to 2.43 Å"}, "shortest_distances_of_other_pairs_Å": {"La–Co": 3.36, "La–La": 3.71}, "lowest_mixture_of_other_formulas": [{"formula": "La2O3", "space_group": "P-3m1", "share_of_atoms": 0.5, "formation_energy_eV_per_atom": -3.771, "structure_is_from": "the Materials Project"}, {"formula": "LaCoO3", "space_group": "R-3c", "share_of_atoms": 0.5, "formation_energy_eV_per_atom": -2.546, "structure_is_from": "the Materials Project"}], "energy_above_that_mixture_meV_per_atom": 9}, "structure": {"cell": {"a": 9.418, "b": 11.808, "c": 5.691}, "sites": [["La", "4a", 0, 0.1055, 0], ["La", "8b", 0.1972, 0.3898, 0.0411], ["Co", "4a", 0, 0.3144, 0.5754], ["O", "4a", 0, 0.2847, 0.2601], ["O", "4a", 0, 0.4524, 0.7223], ["O", "8b", 0.1514, 0.2403, 0.7472], ["O", "8b", 0.1593, 0.012, 0.2746]], "relaxed_in": "r²SCAN+U (U = 2.3 eV on Co)", "before_relaxation": {"source": "a calculated one from the Open Quantum Materials Database", "space_group": "Cmc2_1", "cell": {"a": 9.371, "b": 11.749, "c": 5.658}, "sites": [["La", "4a", 0, 0.1057, 0], ["La", "8b", 0.1965, 0.3902, 0.0407], ["Co", "4a", 0, 0.3133, 0.5754], ["O", "4a", 0, 0.2844, 0.2575], ["O", "4a", 0, 0.4527, 0.7243], ["O", "8b", 0.1525, 0.24, 0.7472], ["O", "8b", 0.1594, 0.0124, 0.2735]]}}, "notes_on_the_results": {"notes": ["Through its 7 O, La1 shares edges with 8 La and 1 Co, and corners with 2 La and 1 Co. Through its 7 O, La2 shares a face with 1 La, edges with 5 La and 1 Co, and corners with 5 La and 3 Co. Through its 4 O, Co shares edges with 3 La, and corners with 7 La.", "The relaxed crystal is itself among the listed phases, one built by analogy with a form of La₃FeO₆.", "Occupations of the d shells' natural orbitals, out of 1 for each spin, with U = 2.3 eV on Co: Co, majority 1.00 × 2, 0.99 × 3 and minority 1.00, 0.35, 0.27, 0.22, 0.18.", "The electrons with a U may settle in several states, and this is the lowest that a search found in this cell.", "The band gap is direct, at a point near k = (0, 0.23, 0). Both edges of the gap belong to the minority spin. The conduction bands are as low at Γ, to within 0.01 eV. Here k is in the reciprocal axes of the conventional cell."]}, "run_times": {"relaxation_and_ground_state": ["The learned potential PET-OMat, first guess at the structure, which DFT may not use (20 atoms): 7 s on 4 vCPUs (Intel Xeon).", "r²SCAN+U single point, 11 runs: from 21 s (20 atoms, 24 k-points, light settings) to 62 s (40 atoms, 12 k-points, spin-polarised, light settings) on 4 vCPUs (AMD EPYC), summing to 7.0 min.", "r²SCAN+U single point, 8 runs (spin-polarised): from 22 s (40 atoms, 16 k-points, light settings) to 5.3 min (80 atoms, 32 k-points) on 16 vCPUs, summing to 9.9 min.", "r²SCAN+U search for the lowest filling of the orbitals, 2 runs (20 atoms, 8 k-points, spin-polarised, light settings): 20 to 86 s each on 4 vCPUs (AMD EPYC).", "r²SCAN+U relaxation (20 atoms, 32 k-points, spin-polarised, 7 steps): 28 s on 16 vCPUs (AMD EPYC).", "r²SCAN+U single point with band energies, 2 runs (20 atoms, 128 k-points, spin-polarised): 43 s (bands at 12 k-points) and 53 s (bands at 56 k-points) on 16 vCPUs (AMD EPYC).", "Together these used 3.8 vCPU-hours."]}}